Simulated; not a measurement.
{"formula": "KUO3", "space_group": "Pm-3m", "property": "infrared spectrum", "method": {"name": "r²SCAN+U (U = 1 eV on uranium), from the harmonic vibrations at Γ and the Born charges, with those charges from Berry phases, and with the electronic permittivity in HSE06", "program": "dft", "known_error": "In our tests of r²SCAN on 200 measured infrared and Raman lines of 41 crystals, half of the frequencies were within 1.6% and nine in ten within 7%, soft ones worst, but no intensity was compared with a measurement; none of those tests was on a magnet."}, "notes": ["In our tests HSE06's electronic permittivity was 5% below the measured one in MnO, and 7 to 25% below PBEsol+U's in four oxides.", "By symmetry, the optical modes are 3T1u, seen in infrared spectra alone; and T2u, seen in neither.", "Only a few kinds of bond are examined in naming a mode's motion, so it may also stretch others.", "The lines are at their harmonic, transverse frequencies. Stability away from Γ wasn't calculated. Intensities are areas, averaged over directions and for a mole of the formula as it's written. A relative one has the largest as 100, and is null where symmetry forbids the line. Only the main shares of the kinetic energy are given.", "The values leave out spin–orbit coupling.", "The remaining notes are on the crystal's structure and ground state.", "The ground state's moments on uranium are the spins alone, without the orbital moments that spin–orbit coupling brings. The real moments on uranium, and their order, may be quite different, or they may vanish.", "In our tests on UO₂, CeO₂ and CeF₃, the gap in r²SCAN+U was about 1 to 3 eV too narrow (against the measured gaps in Chen and Kaltsoyannis, J. Phys. Chem. C 126, 11426, 2022; Lukens et al., Chemical Science, 2023; and Itoh et al., Journal of Luminescence, 2009).", "With spin–orbit coupling a gap in r²SCAN+U is usually too narrow, so it needn't be nearer the real one than the gap without.", "r²SCAN+U can choose the wrong magnetic order, or give one to a crystal that really has none."], "structure": {"cell": {"a": 4.308}, "sites": [["K", "1a", 0, 0, 0], ["U", "1b", 0.5, 0.5, 0.5], ["O", "3c", 0, 0.5, 0.5]], "relaxed_in": "r²SCAN+U (U = 1 eV on uranium)", "starting_structure": "a calculated one from the Materials Project"}, "values": {"infrared_active_lines": 3, "strongest_line_cm-1": 442, "its_intensity_km_per_mol": 6029, "total_intensity_km_per_mol": 7353, "highest_polar_longitudinal_frequency_cm-1": 743, "lines": [{"frequency_cm-1": 118, "symmetry": "T1u", "relative_intensity": 3, "raman_active": false, "kinetic_energy": "K 87%"}, {"frequency_cm-1": 218, "symmetry": "T2u", "relative_intensity": null, "raman_active": false, "kinetic_energy": "O 100%"}, {"frequency_cm-1": 236, "symmetry": "T1u", "relative_intensity": 19, "raman_active": false, "kinetic_energy": "O 83%, U 16%"}, {"frequency_cm-1": 442, "symmetry": "T1u", "relative_intensity": 100, "raman_active": false, "kinetic_energy": "O 97%", "motion": "stretches U–O"}]}, "ground_state": {"method": "r²SCAN+U", "program": "dft", "energy_above_hull_meV_per_atom": 0, "magnetic_order": "antiferromagnetic"}, "notes_on_the_results": {"notes": ["The Born charges, as means over directions and each element's atoms, are 1.18 for K, 6.74 for U and −2.64 for O. A line's dipole needn't follow from the mean Born charges, since their principal values run from −5.87 to −1.03 for O. A flat surface's strongest phonon polariton, at which the permittivity is −1, lies at 693 cm⁻¹."]}, "run_times": {"this_property": ["r²SCAN+U finite-difference Γ-point phonons with their ground state (10 atoms, 5×5×5 k-mesh, spin-polarised): 1.8 min on 16 vCPUs (AMD EPYC).", "r²SCAN+U single point with Berry-phase polarisation, 5 runs (10 atoms, 5×5×5 k-mesh, spin-polarised): 30 to 96 s each on 4 vCPUs (AMD EPYC), summing to 5.0 min.", "HSE06 single point (10 atoms, 3×3×3 k-mesh, spin-polarised): 29 s on 16 vCPUs (AMD EPYC).", "HSE06 DFPT permittivity and Born charges with their ground state (10 atoms, 3×3×3 k-mesh, spin-polarised): 92 s on 16 vCPUs (AMD EPYC).", "Together these used 81 vCPU-minutes."]}}